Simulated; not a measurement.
{"formula": "SrRhPdSb2", "space_group": "P4/nmm", "property": "Mössbauer parameters", "of": {"nucleus": "121Sb"}, "method": {"name": "r²SCAN", "program": "dft", "known_error": "In our tests its isomer shifts missed 16 measured ones by 0.5 mm/s on average, and its quadrupole couplings missed 83 measured ones of various elements, three of them Sb's, by 10% in the median."}, "notes": ["The parameters are for atoms at rest. Velocities are for the γ ray of 37.13 keV. The coupling is eQVzz, for the ground level's tabulated quadrupole moment Q of −543 mb (Stone, IAEA, INDC(NDS)-0833, 2021). A site's number counts its element's sites in the structure's order.", "The hyperfine field rests on the calculated magnetic order, leaves out its orbital and dipolar parts, and isn't given as a value. At Sb in Pd₂MnSb it was 15% too large (Phys. Rev. C 13, OSTI 7362589).", "The isomer shift is against InSb, from the density at the nucleus by a straight line that is fitted to the measured shifts of 16 sites. In our tests that line put InSb itself at +0.47 mm/s, and not at zero. How well it ranks similar crystals hasn't been tested.", "Spin–orbit coupling is left out, which can move the gradients at and beside Sb. In our tests it moved some heavy elements' by next to nothing, and Bi's in Bi₂Se₃ by over half.", "The gradients are those of the magnetic state, whose order, uneven filling of the orbitals or slight distortion can give a site a gradient or an asymmetry that the structure's symmetry forbids.", "The remaining notes are on the crystal's structure and ground state.", "The magnetic orders were compared without spin–orbit coupling, which is strong on Rh, and can change which is lowest."], "caution": "The crystal's structure or ground state is in some doubt; see the notes after the results.", "values": {"sites": {"Sb1": {"isomer_shift_mm_per_s": -0.81, "quadrupole_coupling_mm_per_s": 9.61, "Vzz_1e21_V_per_m2": -21.9, "asymmetry": 0, "Vzz_axis": "along c", "contact_hyperfine_field_T": null}, "Sb2": {"isomer_shift_mm_per_s": 1.88, "quadrupole_coupling_mm_per_s": 0.78, "Vzz_1e21_V_per_m2": -1.78, "asymmetry": 0, "Vzz_axis": "along c (towards a neighbouring Pd)", "contact_hyperfine_field_T": null}}, "mean_isomer_shift_mm_per_s": 0.54}, "structure": {"origin_choice": 2, "cell": {"a": 4.578, "c": 10.896}, "sites": [["Sr", "2c", 0.25, 0.25, 0.2442], ["Rh", "2a", 0.75, 0.25, 0], ["Pd", "2c", 0.25, 0.25, 0.6356], ["Sb", "2b", 0.75, 0.25, 0.5], ["Sb", "2c", 0.25, 0.25, 0.8784]], "relaxed_in": "r²SCAN", "starting_structure": "a calculated one from the Open Quantum Materials Database"}, "ground_state": {"method": "r²SCAN", "program": "dft", "energy_above_hull_meV_per_atom": 32, "magnetic_order": "antiferromagnetic", "kind_of_order_is_decided_in_this_method": false}, "notes_on_the_results": {"notes": ["At Sb1 the calculation gives a contact hyperfine field of zero.", "At Sb2 the calculation gives a contact hyperfine field of size 5.0 T.", "By Löwdin's projections, Sb1's valence shell holds 1.62 s and 3.39 p electrons, of which the p orbital along the axis of Vzz holds 1.30 electrons, and the two across it 1.04 each on average; Sb2's valence shell holds 1.47 s and 3.46 p electrons, of which the p orbital along the axis of Vzz holds 1.16 electrons, and the two across it 1.15 each on average. These counts move charge from anions to cations, so they compare only between sites with like neighbours, and to about 0.03 electron. In our tests such counts followed large changes of a gradient, but not always those of about 10%. In a few test crystals an s electron was worth about −19 mm/s of shift, and a p electron +1.", "The remaining notes are on the crystal's structure and ground state.", "The crystal lies 32 meV per atom above another structure of this formula, one from OQMD in space group P4/nmm too but with its atoms arranged differently.", "The magnetic order is undecided, since the lowest states are too close to rank with confidence. Only some starts reach its moments, and DFT often gives such a metal moments that the real one lacks, so this one's may not be real."]}, "run_times": {"this_property": ["r²SCAN single point with electric field gradients, 2 runs (20 atoms, spin-polarised): 81 s (256 k-points) and 93 s (392 k-points) on 16 vCPUs.", "r²SCAN single point (20 atoms, 256 k-points, spin-polarised): 76 s on 16 vCPUs (AMD EPYC).", "Together these used 67 vCPU-minutes."]}}